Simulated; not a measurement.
{"formula": "SrLa12Co6", "space_group": "Im-3", "property": "relaxed structure and formation energy", "method": {"name": "r²SCAN", "program": "dft", "known_error": "On magnetic metals in our tests, it missed measured formation enthalpies by 0.08 eV per atom and volumes by 2% on average. Its competing phases and elements may have used any of our builds. Put on one zero, their energies agreed within 0.13 meV per atom in nine of ten, but about one magnetic run in fifty ended in another state."}, "notes": ["A learned potential took the relaxation's first steps, and DFT finished it. No distortion of lower symmetry was looked for, except any that an order of spins or orbitals brings, so the crystal may be unstable against one.", "The hull is built from a list of measured and predicted phases of these elements, in the same method. Most of those were relaxed by a learned potential and then loosely by DFT, which in a few left the potential's cell as it was.", "In our tests the cohesive energies of 22 transition metals missed by 0.4 eV per atom on average, and a compound carries its elements' errors in proportion.", "The states at the Fermi level are averaged over about 0.1 eV.", "Our list of phases has no other structure of this formula, so none was compared.", "r²SCAN puts the magnetic metals Cr, Fe and Co too low in energy beside many of their compounds, so one that has been made can seem unstable, most of all where that element is among its competing phases. In our tests, the formation energies of CoSb, Co₂P, Zr₂Co, HfCo₂, FeGe, FeSi and Cr₃Si lay about 0.1 to 0.2 eV per atom above measured ones, but those of Pt's alloys with Cr or Fe (CrPt₃, FePt, FePt₃ and Fe₃Pt) lay about as far below.", "r²SCAN can give a metal moments that are too large, or that the real one lacks, and can choose the wrong order."], "caution": "Some of these results are doubtful; see the notes after them.", "values": {"formation_energy_eV_per_atom": 0.034, "energy_above_hull_meV_per_atom": 90, "cohesive_energy_eV_per_atom": 4.04, "band_gap_eV": 0.0, "states_at_fermi_level_per_eV_per_atom": 0.78, "unenhanced_sommerfeld_coefficient_mJ_per_K2_per_mol_of_atoms": 1.84, "density_g_per_cm3": 6.25, "volume_Å3_per_atom": 29.49, "magnetic_order": "ferrimagnetic", "kind_of_order_is_decided_in_this_method": false, "net_moment_μB_per_formula_unit": 0.74, "dimensions_of_bonding": 3, "is_polar": false, "nearest_neighbours_Å": {"Co–Co": 2.3, "La–Co": 2.71, "Sr–La": 3.93}, "neighbours": {"Sr": "12 La at 3.93 Å [icosahedron]", "La": "3 Co (1 at 2.71 and 2 at 3.01 Å), 5 La (4 at 3.64 and 1 at 3.71 Å) and 1 Sr at 3.93 Å [1 more Co at 3.82 Å]", "Co": "1 Co at 2.30 Å and 6 La (2 at 2.71 and 4 at 3.01 Å)"}, "lowest_mixture_of_other_formulas": [{"formula": "La4Co", "space_group": "I4_1/amd", "share_of_atoms": 0.526, "formation_energy_eV_per_atom": -0.05, "structure_is_from": "Alexandria"}, {"formula": "LaCo", "space_group": "P6_3/mmc", "share_of_atoms": 0.421, "formation_energy_eV_per_atom": -0.07, "structure_is_from": "our own calculations"}, {"formula": "Sr", "share_of_atoms": 0.053}], "energy_above_that_mixture_meV_per_atom": 90}, "structure": {"cell": {"a": 10.387}, "sites": [["Sr", "2a", 0, 0, 0], ["La", "24g", 0, 0.1989, 0.3213], ["Co", "12e", 0.1106, 0, 0.5]], "relaxed_in": "r²SCAN", "before_relaxation": {"source": "a guess, made by putting other elements into a known structure and scaling its cell", "space_group": "Im-3", "cell": {"a": 10.364}, "sites": [["Sr", "2a", 0, 0, 0], ["La", "24g", 0, 0.1957, 0.3184], ["Co", "12e", 0.1167, 0, 0.5]]}}, "notes_on_the_results": {"notes": ["The formation energy is relative to fcc Sr (ferromagnetic in r²SCAN, unlike the real metal; the moments lower that metal by about 8 meV per Sr atom), double hcp La and ferromagnetic fcc Co (lower in r²SCAN than its usual form).", "The magnetic order is undecided, since the lowest states are too close to rank with confidence."]}, "run_times": {"relaxation_and_ground_state": ["The learned potential PET-OMat, first guess at the structure, which DFT may not use (19 atoms): 8 s on 4 vCPUs (Intel Xeon).", "r²SCAN single point, 3 runs (19 atoms): from 18 s (4×4×4 k-mesh, light settings) to 78 s (3×3×3 k-mesh, spin-polarised) on 4 vCPUs (Intel Xeon), summing to 2.0 min.", "r²SCAN single point, 9 runs (spin-polarised): from 25 s (38 atoms, 32 k-points, light settings) to 3.5 min (38 atoms, 108 k-points) on 16 vCPUs (Intel Xeon), summing to 13 min.", "r²SCAN relaxation (19 atoms, 5×5×5 k-mesh, spin-polarised, 6 steps): 58 s on 16 vCPUs (Intel Xeon).", "r²SCAN single point, 2 runs (19 atoms, 4×4×4 k-mesh, spin-polarised, light settings): 2.5 to 8.8 min each on 16 vCPUs (Intel Xeon).", "r²SCAN single point with band energies (19 atoms, 6×6×6 k-mesh, bands at 95 k-points, spin-polarised): 4.4 min on 16 vCPUs (Intel Xeon).", "Together these used 8.0 vCPU-hours."]}}